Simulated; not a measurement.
{"formula": "AgBiSe2", "space_group": "R-3m", "property": "self-trapping of a carrier as a small polaron", "of": {"carrier": "electron"}, "method": {"name": "r²SCAN supercell at one k-point, searched from several distortions in PBEsol, with the carrier's self-interaction avoided by taking its energy from an orbital of the distorted, neutral cell and its forces from a run with a twentieth of it", "program": "VASP 6.6.1, with our DFT code for the permittivities", "known_error": "In 34 cases in oxides and halides, of which only three were free holes, it agreed with measurement on whether a carrier traps itself."}, "notes": ["A starting distortion around a single atom was calculated for Bi and Ag, and for no other element.", "The values leave out spin–orbit coupling.", "The remaining notes are on the crystal's structure and ground state.", "A measured crystal that otherwise matches it is reported with a distortion to a lower symmetry, which the calculated one lacks.", "r²SCAN puts Cu's and Ag's filled d levels too high, so such a compound's gap is typically 0.6 to 1.1 eV too narrow, and can close.", "With spin–orbit coupling a gap in r²SCAN is usually too narrow, so it needn't be nearer the real one than the gap without."], "caution": "The crystal's structure or ground state is in some doubt; see the notes after the results.", "structure": {"cell": {"a": 4.171, "c": 19.801}, "sites": [["Ag", "3a", 0, 0, 0], ["Bi", "3b", 0, 0, 0.5], ["Se", "6c", 0, 0, 0.2538]], "relaxed_in": "r²SCAN", "starting_structure": "a measured one from the Crystallography Open Database"}, "values": {"trapping_energy_eV": 0.0}, "ground_state": {"method": "r²SCAN", "program": "our DFT code", "energy_above_hull_meV_per_atom": 0, "magnetic_order": "none"}, "notes_on_the_results": {"notes": ["The supercell has 48 atoms, and its images lie 10.9 Å apart. In that cell, at one mean-value k-point, away from Γ, VASP relaxed three starting distortions with PBEsol, in which none bound the electron, and then the likeliest of them with r²SCAN. In r²SCAN, at that k-point, the undistorted cell's lowest empty orbital is 58% on Bi, 33% on Se and 8% on Ag, counting only what lies within spheres about the atoms, which would miss much of it if it is s-like.", "No self-trapped electron was found. From the likeliest starting structure it spread too far to count as localised in both functionals, even when the forces that it exerts on the atoms were artificially increased. So the trapping energy is given as 0. A large polaron, wider than the cell, isn't ruled out.", "The remaining notes are on the crystal's structure and ground state.", "The crystal's relaxation began in space group P-3m1 with 12 atoms in the primitive cell, and ended within 0.03 Å of the higher symmetry of space group R-3m.", "Learned potentials relaxed some other structures of this formula and put them higher, and DFT didn't calculate them, so one may still be lower."]}, "run_times": {"this_property": ["Our DFT code, r²SCAN DFPT Γ-point phonons, permittivity and Born charges with their ground state (4 atoms, 256 k-points, 1,372-point k-mesh for the density and further k-points of its own for the field's response): 53 s on 16 vCPUs (AMD EPYC)."]}}